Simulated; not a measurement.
{"material": "amorphous SiO₂/largely crystalline HfO₂ with an oxide layer of 75% Pr and 25% Sr", "family": "dipole layers between amorphous silica and largely crystalline hafnia", "design": {"dopant": "Sr", "codopant": "Pr", "share": 75}, "added_cations_1e14_per_cm2": {"Pr": 5.44, "Sr": 1.81}, "method": "Learned potentials made this structure. NEP89 quenched the two films, and PET-MAD relaxed them, and then, with every mass set to 25 u, melted the middle of the stack at 5000 K, held it at 3200 K for 4.5 ps, cooled it to 1400 K in 9 ps and then to 100 K, and relaxed it. r²SCAN in our DFT code at 500 eV (PAW, Γ point, dipole correction) then relaxed it for up to 12 steps, towards 0.12 eV/Å. Atoms tagged 0 stayed where the potentials put them, and those tagged 2 moved as one body. The undoped stacks' and crystalline oxides' values were calculated beforehand in our DFT code, with the same PAW files. A threshold shift is the vacuum step of a blank, which is the same stack with a layer of HfO₂, less this stack's. The learned potential is poor for open 4f shells, so it melted La in place of Pr, and only the DFT relaxation tells the two apart. There Pr is trivalent, with its 4f electrons held in the core, so their levels are left out of the gap.", "check_against_measurements": "This method missed its check: for six elements, differences between mean shifts were 0.32 V off, where 0.25 was allowed and predicting no change gives 0.44. That supports a large change's direction, and not its size. The other quantities are unchecked. No measured shift was compared for Pr. Measured with Sr alone, in other stacks: the most negative of five caps of unknown dose (Kirsch et al., Applied Physics Letters, 2008), whose shifts were 0.25 to 0.6 V in size (Sivasubramani et al., VLSI Symposium 2007).", "limits": "There is no silicon channel, gate metal or fixed charge, and the layer was put at the interface by hand. The potentials have no explicit long-range electrostatics. PET-MAD's energies favour large dipoles more than r²SCAN's do, so it probably exaggerates differences between layers. The slab's free faces can set its gap. The melt's height is fixed by an assumed volume for each oxide, which the added thickness mostly repeats.", "note": "This is one small glass. Its step scatters from glass to glass by 0.6 to 1.2 V, depending on the layer, so only the mean of many is a prediction. A state's shares are as our DFT code divides it among the atoms, and another division would give other shares.", "caution": "Some of these results are doubtful; see the notes after them.", "zero_of_the_shifts": "The blank only adds HfO₂ to HfO₂, which should shift nothing, yet its vacuum step lies 0.26 ± 0.05 V from that of the stack with no layer, for an unknown cause. So the zero of these shifts is unsure by about that much, and those from the blank were mostly more negative than the measured ones.", "threshold_shift_of_all_cells_V": {"mean": -0.801, "standard_error": 0.067, "cells": 128, "mean_from_the_stack_with_no_layer": -0.536}, "r2SCAN": {"vacuum_step_hafnia_less_silica_eV": -0.629, "slab_gap_eV": 4.303, "highest_filled_state_shares": {"Si": 0.0, "O": 0.95, "Hf": 0.04, "Sr": 0.0, "Pr": 0.0}, "lowest_empty_state_shares": {"Si": 0.04, "O": 0.57, "Hf": 0.14, "Sr": 0.09, "Pr": 0.17}, "threshold_shift_V": -1.392, "largest_force_left_eV_per_angstrom": 0.1, "dopants": {"Pr": {"effective_coordination_number": 5.17, "oxygen_bond_angstrom": 2.391, "share_of_its_oxygens_on_Si": 0.38, "share_of_its_oxygens_on_Hf": 0.72}, "Sr": {"effective_coordination_number": 4.53, "oxygen_bond_angstrom": 2.551, "share_of_its_oxygens_on_Si": 0.5, "share_of_its_oxygens_on_Hf": 0.62}}, "Si_O_Si_bridges": 42, "oxygens_on_one_Si": 12, "O_O_bonds": 0}, "structure_from_the_learned_potentials": {"cell_angstrom": [10.5, 10.5, 29.0], "elements": "Si O O Si O O Si O O O O O O O O O O O Si Si O Si O O O O Si Si O O Si O O Si Si O Si O Si Si O O O O Si Si O O O O O O O Si Si O O O Si Si Si O O Si O O O Si O O O Si O Hf Hf O Hf O O O Hf O O Hf O O O O O O Hf Hf Hf O O O O Hf O Hf Hf O O Hf Hf O O Hf O Hf Hf O Hf O Hf O Hf O O O O O Hf O O Hf O O O Hf O O O O O O O O O O O Hf O Hf Sr O O O Sr O O O O O Pr O Pr Pr Pr Pr Pr O O", "tags": "1101100101110010011011110110010001000101000001111001001000110110100010101112221221122122211212112222111212211222211211112211221211212112212211121111111111111111111", "positions_angstrom": [[2.45, 10.424, 10.683], [3.397, 6.526, 9.814], [6.627, 9.704, 5.319], [9.545, 2.387, 11.88], [0.158, 7.464, 13.728], [6.718, 4.893, 7.513], [4.509, 2.993, 8.226], [5.866, 2.967, 9.136], [7.6, 8.615, 7.611], [10.46, 2.316, 13.236], [7.309, 7.873, 14.441], [7.006, 10.189, 10.042], [5.556, 5.339, 5.176], [1.045, 4.351, 5.837], [3.802, 9.94, 9.86], [8.348, 3.036, 8.176], [1.243, 9.675, 5.45], [7.639, 4.779, 10.018], [0.263, 6.257, 12.669], [0.204, 8.68, 6.226], [1.158, 9.481, 10.355], [7.252, 0.411, 11.504], [2.72, 0.086, 12.228], [2.043, 1.475, 10.181], [4.457, 6.346, 7.295], [8.823, 0.968, 11.618], [3.041, 6.09, 11.384], [7.862, 9.688, 6.396], [9.864, 2.401, 6.139], [9.398, 5.958, 11.784], [4.021, 10.445, 8.336], [7.293, 3.114, 5.728], [2.915, 6.08, 5.203], [0.707, 2.073, 9.424], [3.371, 5.82, 8.358], [4.822, 3.277, 6.647], [7.117, 3.914, 8.757], [10.378, 0.762, 8.936], [1.555, 5.878, 6.092], [7.58, 9.467, 14.346], [3.652, 4.265, 8.776], [3.831, 10.454, 5.215], [1.917, 5.953, 7.673], [3.85, 1.557, 8.425], [6.113, 4.17, 6.174], [10.474, 3.611, 14.322], [7.368, 9.724, 12.698], [6.962, 5.46, 12.558], [6.092, 1.421, 11.86], [1.891, 1.73, 6.068], [5.171, 9.845, 7.354], [7.999, 1.49, 16.614], [8.015, 0.734, 6.884], [0.844, 2.901, 6.573], [8.139, 4.978, 11.538], [9.223, 9.119, 5.718], [2.683, 10.059, 7.5], [0.941, 3.118, 8.186], [10.491, 9.65, 9.22], [7.604, 8.794, 9.301], [2.395, 0.167, 6.013], [1.443, 6.404, 11.581], [3.854, 7.125, 12.328], [8.362, 2.306, 6.705], [3.056, 2.251, 14.164], [4.749, 7.971, 5.296], [0.517, 7.113, 5.835], [4.431, 6.442, 5.681], [6.86, 7.611, 10.062], [0.293, 8.938, 7.834], [10.411, 2.848, 10.6], [5.069, 9.499, 5.755], [9.035, 9.809, 15.005], [6.508, 2.121, 19.741], [9.737, 0.416, 16.819], [3.64, 9.111, 22.005], [4.757, 7.363, 22.294], [6.122, 0.36, 23.766], [0.148, 0.34, 20.185], [3.638, 5.616, 22.005], [4.755, 0.362, 22.291], [2.631, 1.832, 18.476], [5.001, 5.557, 18.108], [7.421, 9.105, 23.394], [3.64, 2.114, 22.003], [3.608, 7.336, 16.511], [8.89, 5.609, 22.005], [6.166, 2.106, 21.807], [8.565, 0.356, 23.816], [10.391, 1.969, 17.93], [6.051, 1.454, 16.091], [2.172, 9.11, 23.398], [0.885, 5.606, 19.565], [3.316, 3.864, 23.817], [7.314, 6.99, 18.645], [7.407, 3.902, 19.237], [8.565, 3.854, 23.815], [4.755, 3.865, 22.291], [8.57, 7.358, 23.822], [7.417, 2.105, 23.392], [2.431, 1.908, 15.941], [7.776, 0.712, 19.435], [3.421, 4.566, 11.772], [2.169, 2.112, 23.393], [3.568, 7.408, 18.594], [0.873, 3.862, 23.767], [8.892, 9.105, 22.005], [4.016, 0.225, 18.387], [8.975, 3.939, 14.796], [10.009, 7.357, 22.297], [10.005, 3.857, 22.292], [0.92, 9.101, 21.814], [7.42, 5.606, 23.394], [2.536, 9.384, 18.648], [0.706, 8.959, 19.619], [3.321, 7.364, 23.824], [3.637, 3.899, 18.566], [10.054, 7.383, 20.182], [4.966, 3.822, 20.151], [2.51, 5.596, 18.162], [6.168, 9.104, 21.81], [6.128, 7.358, 23.768], [6.95, 4.675, 14.537], [0.921, 0.5, 15.731], [6.123, 3.86, 23.766], [2.169, 5.613, 23.397], [5.015, 0.495, 20.14], [0.916, 2.106, 21.809], [10.157, 3.831, 20.069], [0.899, 2.22, 19.674], [6.167, 5.608, 21.809], [5.18, 9.031, 18.104], [0.918, 5.606, 21.812], [5.459, 2.006, 18.011], [2.124, 3.89, 19.887], [3.316, 0.364, 23.816], [8.889, 2.105, 22.002], [4.054, 0.675, 16.369], [0.878, 7.357, 23.772], [0.874, 0.362, 23.767], [10.001, 9.239, 17.88], [6.291, 5.602, 19.623], [2.014, 7.325, 19.864], [10.006, 0.356, 22.292], [9.56, 7.281, 16.122], [4.944, 7.23, 20.161], [7.612, 5.586, 16.167], [0.637, 4.905, 13.556], [0.657, 9.934, 13.512], [5.248, 5.71, 14.803], [9.17, 8.946, 9.786], [3.492, 3.568, 16.574], [0.908, 3.382, 15.602], [6.098, 2.934, 14.833], [5.955, 7.336, 16.431], [10.338, 5.681, 17.836], [5.987, 7.596, 12.152], [8.995, 3.901, 17.498], [7.073, 9.085, 19.658], [3.024, 5.446, 15.396], [3.971, 2.374, 12.195], [8.427, 3.5, 12.136], [6.39, 10.202, 15.148]]}, "structure_after_r2SCAN": {"cell_angstrom": [10.5, 10.5, 29.0], "elements": "Si O O Si O O Si O O O O O O O O O O O Si Si O Si O O O O Si Si O O Si O O Si Si O Si O Si Si O O O O Si Si O O O O O O O Si Si O O O Si Si Si O O Si O O O Si O O O Si O Hf Hf O Hf O O O Hf O O Hf O O O O O O Hf Hf Hf O O O O Hf O Hf Hf O O Hf Hf O O Hf O Hf Hf O Hf O Hf O Hf O O O O O Hf O O Hf O O O Hf O O O O O O O O O O O Hf O Hf Sr O O O Sr O O O O O Pr O Pr Pr Pr Pr Pr O O", "tags": "1101100101110010011011110110010001000101000001111001001000110110100010101112221221122122211212112222111212211222211211112211221211212112212211121111111111111111111", "positions_angstrom": [[2.429, 10.451, 10.666], [3.394, 6.583, 9.786], [6.627, 9.704, 5.319], [9.248, 2.4, 11.725], [0.175, 7.398, 13.603], [6.718, 4.893, 7.513], [4.509, 2.993, 8.226], [5.864, 2.98, 9.138], [7.6, 8.615, 7.611], [9.977, 2.377, 13.172], [7.056, 7.921, 14.18], [6.852, 10.264, 9.771], [5.556, 5.339, 5.176], [1.045, 4.351, 5.837], [3.753, 9.915, 9.836], [8.348, 3.036, 8.176], [1.243, 9.675, 5.45], [7.622, 4.971, 9.834], [0.093, 6.274, 12.449], [0.204, 8.68, 6.226], [1.104, 9.531, 10.366], [6.967, 0.449, 11.254], [2.761, 0.122, 12.192], [2.014, 1.506, 10.166], [4.457, 6.346, 7.295], [8.514, 1.01, 11.415], [2.789, 6.246, 11.293], [7.862, 9.688, 6.396], [9.864, 2.401, 6.139], [9.158, 6.092, 11.718], [4.021, 10.445, 8.336], [7.293, 3.114, 5.728], [2.915, 6.08, 5.203], [0.659, 2.07, 9.413], [3.371, 5.82, 8.358], [4.822, 3.277, 6.647], [7.117, 3.914, 8.757], [10.362, 0.761, 8.879], [1.555, 5.878, 6.092], [7.288, 9.526, 14.023], [3.652, 4.265, 8.776], [3.831, 10.454, 5.215], [1.917, 5.953, 7.673], [3.85, 1.557, 8.425], [6.113, 4.17, 6.174], [10.081, 3.77, 14.069], [6.981, 9.716, 12.4], [6.687, 5.531, 12.285], [5.803, 1.443, 11.601], [1.891, 1.73, 6.068], [5.171, 9.845, 7.354], [7.611, 1.79, 15.977], [8.015, 0.734, 6.884], [0.844, 2.901, 6.573], [7.95, 5.094, 11.386], [9.223, 9.119, 5.718], [2.683, 10.059, 7.5], [0.941, 3.118, 8.186], [10.437, 9.658, 9.213], [7.52, 8.816, 9.274], [2.395, 0.167, 6.013], [1.162, 6.416, 11.244], [3.35, 7.379, 12.302], [8.362, 2.306, 6.705], [2.342, 2.476, 13.747], [4.749, 7.971, 5.296], [0.517, 7.113, 5.835], [4.431, 6.442, 5.681], [6.737, 7.693, 10.077], [0.293, 8.938, 7.834], [10.306, 2.803, 10.567], [5.069, 9.499, 5.755], [8.756, 9.911, 14.569], [6.002, 2.302, 19.224], [9.297, 0.583, 16.351], [3.127, 9.294, 21.484], [4.244, 7.546, 21.773], [5.609, 0.543, 23.245], [-0.327, 0.522, 19.695], [3.125, 5.8, 21.484], [4.242, 0.545, 21.77], [2.183, 2.056, 17.912], [4.515, 5.793, 17.617], [6.908, 9.288, 22.873], [3.127, 2.297, 21.482], [3.164, 7.53, 15.964], [8.377, 5.792, 21.484], [5.653, 2.289, 21.286], [8.052, 0.539, 23.295], [9.885, 2.077, 17.531], [5.646, 1.57, 15.588], [1.659, 9.293, 22.877], [0.414, 5.813, 19.077], [2.803, 4.047, 23.296], [6.826, 7.202, 18.163], [6.914, 4.085, 18.804], [8.052, 4.037, 23.294], [4.242, 4.048, 21.77], [8.057, 7.541, 23.301], [6.904, 2.288, 22.871], [1.954, 2.166, 15.581], [7.265, 0.909, 18.829], [3.237, 4.799, 11.851], [1.656, 2.295, 22.872], [3.07, 7.622, 18.069], [0.36, 4.045, 23.246], [8.378, 9.288, 21.484], [3.535, 0.41, 17.829], [8.627, 4.406, 14.362], [9.496, 7.54, 21.776], [9.492, 4.04, 21.771], [0.407, 9.284, 21.293], [6.907, 5.79, 22.873], [2.049, 9.596, 18.11], [0.216, 9.151, 19.117], [2.808, 7.547, 23.303], [3.142, 4.176, 18.021], [9.573, 7.571, 19.675], [4.461, 4.015, 19.614], [2.019, 5.846, 17.686], [5.655, 9.287, 21.289], [5.615, 7.541, 23.247], [6.512, 4.725, 14.223], [0.566, 0.633, 15.459], [5.61, 4.044, 23.245], [1.656, 5.796, 22.876], [4.517, 0.674, 19.6], [0.403, 2.289, 21.288], [9.674, 3.991, 19.55], [0.448, 2.403, 19.186], [5.654, 5.79, 21.288], [4.702, 9.225, 17.565], [0.405, 5.789, 21.291], [5.042, 2.167, 17.446], [1.645, 4.088, 19.362], [2.802, 0.546, 23.295], [8.376, 2.288, 21.481], [3.617, 0.875, 15.816], [0.365, 7.54, 23.252], [0.361, 0.545, 23.246], [9.503, 9.395, 17.4], [5.813, 5.788, 19.128], [1.539, 7.549, 19.368], [9.492, 0.539, 21.771], [9.132, 7.357, 15.756], [4.45, 7.438, 19.642], [6.967, 5.475, 15.956], [0.483, 4.868, 13.229], [0.83, 9.799, 13.478], [4.949, 5.974, 14.224], [9.089, 9.002, 9.776], [3.052, 3.871, 16.025], [0.314, 3.514, 15.459], [5.498, 2.992, 14.214], [5.528, 7.442, 16.048], [9.852, 5.848, 17.401], [5.624, 7.597, 12.08], [8.559, 4.008, 17.141], [6.48, 9.292, 19.152], [2.688, 5.706, 14.654], [3.805, 2.533, 12.128], [8.149, 3.556, 11.833], [6.093, 10.217, 14.876]]}, "notes_on_the_results": {"known_limit": "Where our DFT code holds a lanthanide's 4f shell in the core, it uses pslibrary's PAW files with an added f projector. That projector was set by agreement with VASP, so a repeat in VASP isn't wholly independent. "}, "run_times": ["melt and quench of 2 cells with the learned potential PET-MAD, 64 runs (163 atoms): 2,326 to 5,967 s each on 4 vCPUs (AMD EPYC, Intel Xeon).", "r²SCAN relaxation in our DFT code, 128 runs (163 atoms): 181 to 1,067 s each on 16 vCPUs (AMD EPYC, Intel Xeon).", "HSE06 single point in our DFT code, 4 runs (163 atoms): 485 to 1,467 s each on 16 vCPUs (AMD EPYC, Intel Xeon)."]}